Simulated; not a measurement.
{"formula": "CrB4", "space_group": "Pnnm", "property": "lattice thermal conductivity", "of": {"temperature_K": 600}, "method": {"name": "the phonons' Boltzmann equation with three-phonon, four-phonon and isotope scattering but none by electrons, and wave-like tunnelling between branches, on forces from r²SCAN", "program": "The DFT code, phono3py 4.13 and FourPhonon 1.3, with our own scripts for the force constants", "known_error": "In our test on six metals, against the lattice's part in published calculations that have the electrons' scattering, three came within 15% and three were about 2 to 4 times too high, and four carbides and nitrides that we checked for their high values were 4 to 9 times too high."}, "notes": ["The conductivity is a mean over directions, for the perfect lattice as it is at 0 K, whether or not that survives to this temperature.", "The force constants were fitted to the forces in 128 randomly displaced supercells, without the long-range forces of Born charges, which need a gap.", "In r²SCAN the crystal has no gap, or one of under 0.1 eV. Heat that electrons carry, which is most of a good metal's, is left out, and so is their scattering of phonons. In our test, InAs, InSb and black phosphorus, whose calculated gaps are under 0.1 eV, came within 13% of their measured conductivities. Cu, TiC and θ-TaN came within 15% of the lattice's part in published calculations that have that scattering, but W was 4 times as high. Al was about 2 to 3.5 times as high as published even without it.", "The strongest bonds set the cubic forces' share, which says little of a loosely held atom.", "The carriers' medians are weighted by the heat that each mode carries, and that of the free path needn't be the product of the other two. These medians follow whichever modes still carry the heat, so more scattering can raise them.", "Branches are counted from the lowest at each wavevector.", "The phonons' mesh has 945 wavevectors, and a listed mode's share of the heat is that of all its equivalent wavevectors together. The modes nearest Γ also stand for the longer waves that the mesh misses, so their shares, and those of the lowest frequencies, depend on the mesh.", "Tunnelling between branches is in the conductivity, and is left out of the shares of the heat and of the medians. Tunnelling isn't calculated again for any figure in grains, with one isotope or without four-phonon scattering.", "The grains' walls are taken to scatter every phonon.", "The heat capacity and the diffusivity too are the vibrations' alone.", "The supercells' electrons are smeared by 0.2 eV, which weakens any anomaly that comes from the Fermi surface.", "Wavevectors q are in the reciprocal axes of the conventional cell."], "values": {"conductivity_W_per_m_K": 29, "conductivity_by_axis_W_per_m_K": {"a": 25, "b": 32, "c": 30}, "isotopically_pure_conductivity_W_per_m_K": 31, "conductivity_in_100_nm_grains_W_per_m_K": 20, "lattice_thermal_diffusivity_mm2_per_s": 6.1, "isochoric_heat_capacity_MJ_per_m3_K": 4.79, "heat_carriers": {"median_free_path_nm": 36, "median_speed_km_per_s": 6.7, "median_lifetime_ps": 4.9, "percent_of_heat_capacity_that_carries_half_the_heat": 1.3}, "frequency_below_which_heat_is_carried_cm-1": {"50%": 197, "90%": 422}, "percent_of_heat_by_frequency_cm-1": {"0 to 100": 17, "100 to 200": 34, "200 to 300": 26, "300 to 400": 12, "400 to 500": 6, "500 to 600": 4, "over 600": 2}, "percent_of_heat_by_branch": {"1": 31, "2": 24, "3": 24, "4": 4, "5": 4, "6": 1, "7 to 30": 12}, "modes_that_carry_the_most_heat": [{"branch": 3, "at": "q = (0, 1/7, 1/15)", "equivalent_wavevectors": 4, "frequency_cm-1": 150, "speed_km_per_s": 13, "lifetime_ps": 11, "percent_of_heat": 2.3}, {"branch": 3, "at": "q = (0, 1/7, 0)", "equivalent_wavevectors": 2, "frequency_cm-1": 126, "speed_km_per_s": 14, "lifetime_ps": 14, "percent_of_heat": 2.2}, {"branch": 3, "at": "q = (0, 0, 1/15)", "equivalent_wavevectors": 2, "frequency_cm-1": 83, "speed_km_per_s": 10, "lifetime_ps": 28, "percent_of_heat": 2.1}, {"branch": 3, "at": "q = (1/9, 1/7, 1/15)", "equivalent_wavevectors": 8, "frequency_cm-1": 172, "speed_km_per_s": 12, "lifetime_ps": 6.7, "percent_of_heat": 2.1}, {"branch": 3, "at": "q = (1/9, 0, 0)", "equivalent_wavevectors": 2, "frequency_cm-1": 91, "speed_km_per_s": 11, "lifetime_ps": 20, "percent_of_heat": 1.9}, {"branch": 3, "at": "q = (1/9, 1/7, 0)", "equivalent_wavevectors": 4, "frequency_cm-1": 150, "speed_km_per_s": 12, "lifetime_ps": 7.5, "percent_of_heat": 1.6}, {"branch": 1, "at": "q = (1/9, 1/7, 1/15)", "equivalent_wavevectors": 8, "frequency_cm-1": 102, "speed_km_per_s": 7.0, "lifetime_ps": 12, "percent_of_heat": 1.4}, {"branch": 2, "at": "q = (1/9, 1/7, 1/15)", "equivalent_wavevectors": 8, "frequency_cm-1": 120, "speed_km_per_s": 8.2, "lifetime_ps": 8.8, "percent_of_heat": 1.4}], "heat_capacity_weighted_anharmonic_linewidth_percent_of_frequency": 0.76, "cubic_forces_at_classical_thermal_displacements_percent_of_harmonic": 18, "four_phonon_percent_of_heat_carrying_phonons_scattering": 6, "tunnelling_percent_of_conductivity": 1}, "structure": {"cell": {"a": 4.705, "b": 5.445, "c": 2.846}, "sites": [["Cr", "2a", 0, 0, 0], ["B", "4g", 0.1633, 0.3683, 0], ["B", "4g", 0.2256, 0.6804, 0]], "relaxed_in": "r²SCAN", "starting_structure": "a calculated one from the Materials Project"}, "ground_state": {"method": "r²SCAN", "program": "dft", "energy_above_hull_meV_per_atom": 0, "magnetic_order": "none"}, "notes_on_the_results": {"notes": ["The conductivity would be 7% higher without four-phonon scattering, and 1% lower in the relaxation-time approximation.", "Our own correction for the longest sound waves, which phono3py's mesh samples poorly, gives 11% of the conductivity.", "A separate calculation of its harmonic spectrum, by frozen waves, found no imaginary mode at its own wavevectors."]}, "run_times": {"this_property": ["Drawing of randomly displaced supercells: 2 s on 4 vCPUs (AMD EPYC).", "r²SCAN single point, 132 runs: from 7 s (30 atoms, 80 k-points) to 1.7 min (50 atoms, 5×5×5 k-mesh) on 16 vCPUs, summing to 64 min.", "phono3py and FourPhonon, phonon Boltzmann transport with three-phonon scattering and randomly sampled four-phonon processes, after a fit of force constants to given forces (10 atoms, 945 three-phonon q-points): 95 s on 16 vCPUs (AMD EPYC).", "Together these used 17 vCPU-hours."]}}